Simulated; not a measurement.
{"formula": "Rb3NaU3S8", "space_group": "R-3m", "property": "refractive index and optical absorption", "method": {"name": "r²SCAN+rVV10 by independent particles, moved to HSE06's gap, without excitons, local fields, phonons or spin–orbit coupling", "program": "dft", "known_error": "We have no test on magnets, and in our tests on 54 other crystals with direct gaps over 1.2 eV, it missed the refractive index measured below the gap by 3% on average."}, "notes": ["Spin–orbit coupling, which is left out, splits a partly filled f shell, and may change the gap and this spectrum markedly.", "The onsets share the error of HSE06's gap. We have no test on such magnets, and in our tests on four magnetic dioxides of actinides HSE06 missed the measured gap by 0.3 eV on average.", "Coordinates of k are in the reciprocal axes of the conventional cell.", "The remaining notes are on the crystal's structure and ground state.", "A partly filled 5f shell has several states in r²SCAN, and a calculation can end in one that is up to 0.1 eV per atom above the lowest, with another gap and another ranking of the magnetic orders.", "The ground state's moments on uranium are the spins alone, without the orbital moments that spin–orbit coupling brings. The real moments on uranium, and their order, may be quite different, or they may vanish.", "r²SCAN puts the filled 5f levels of uranium too high and the empty ones too low, so the real gap may be much wider than r²SCAN's.", "r²SCAN+rVV10 can choose the wrong magnetic order, or give one to a crystal that really has none."], "caution": "Some of these results are doubtful; see the notes after them.", "values": {"refractive_index_at_long_wavelengths": 2.23, "electronic_permittivity": 4.97, "refractive_index_at_589_nm": 2.52, "refractive_index_at_589_nm_by_polarisation": {"across c": 2.73, "along c": 2.03}, "birefringence_at_long_wavelengths": 0.375, "birefringence_at_589_nm": 0.705, "abbe_number": null, "onset_of_direct_absorption_at_1_per_μm_eV": 2.52, "onset_above_band_gap_eV": 0.15, "onset_of_direct_absorption_at_10_per_μm_eV": 2.58, "direct_absorption_at_589_nm_per_μm": 0, "efficiency_of_an_ideal_solar_cell_0.5_μm_thick_by_direct_absorption_percent": 11.4}, "structure": {"cell": {"a": 8.135, "c": 22.718}, "sites": [["Rb", "9d", 0.5, 0, 0.5], ["Na", "3a", 0, 0, 0], ["U", "9e", 0.5, 0, 0], ["S", "6c", 0, 0, 0.2682], ["S", "18h", 0.1558, 0.8442, 0.6034]], "relaxed_in": "r²SCAN+rVV10", "starting_structure": "a calculated one from the Alexandria database"}, "ground_state": {"method": "r²SCAN+rVV10", "program": "dft", "energy_above_hull_meV_per_atom": 27, "magnetic_order": "ferromagnetic", "kind_of_order_is_decided_in_this_method": false}, "notes_on_the_results": {"notes": ["Every transition is moved up by 1.91 eV, which makes the least direct gap 2.50 eV, as in HSE06. The band gap in HSE06 is 2.37 eV, and without phonons nothing is absorbed between the two.", "The transition across r²SCAN+rVV10's least direct gap, at a point near k = (0.34, 0.34, 0), is forbidden or nearly so: its Kane energy 2|p|²/m is under 0.01 eV. The first transition at that point whose mean Kane energy is 1 eV or more lies 3.03 eV higher. But absorption is strong just above that gap, so the transition across the least direct gap doesn't describe the edge.", "Some polarisation reaches 1 per μm at 2.51 eV, and at 3.10 eV all of them do, a spread of 0.59 eV. By axis, it is first reached at 2.51 eV across c and 3.10 eV along c.", "Up to 10 eV, the mean ε₂, smoothed by 0.1 eV, has peaks of 8.4 at 2.7 eV, 1.5 at 4.3 eV and 5.7 at 5.7 eV.", "The mean index rises by 1.0691 from 656 to 486 nm, for an Abbe number of 1.4, which doesn't count, since the crystal absorbs at or near those wavelengths.", "Sunlight (AM1.5G) offers 7.9 mA/cm² above the band gap of 2.37 eV, of which a film 500 nm thick on a mirror, with no reflection at its front, absorbs 6.0 by direct transitions. With only the radiative loss of a perfect absorber with that gap, a film's efficiency would be 11.4%. That is as uncertain as the absorption near the edge.", "The shift exceeds the gap that it corrects, so the strength of the absorption near the edge is uncertain. Where that absorption is strong, the index is uncertain too, even at long wavelengths. In a magnet one shift for all transitions is crude, and those within an ion's own shell, which colour many such crystals, are missing. With uranium, spin–orbit coupling could lower the edge by anything from almost nothing to about 1.2 eV, and no value from this spectrum is corrected for that. If p, d or f levels of uranium form a band edge, spin–orbit coupling mixes them, which can brighten a weak or forbidden transition, though not one that parity forbids, and can shrink the spread between polarisations. r²SCAN+rVV10 misplaces the f levels of uranium, so the transitions from or to them are unreliable.", "The remaining notes are on the crystal's structure and ground state.", "The magnetic order is undecided, since the lowest states are too close to rank with confidence."]}, "run_times": {"this_property": ["HSE06 single point with band energies, 2 runs (15 atoms, 16 k-points, bands at 4 k-points, spin-polarised): 4.0 to 4.9 min each on 16 vCPUs (Intel Xeon).", "PBEsol+U single point, 2 runs (15 atoms, 9 k-points, spin-polarised): 24 to 39 s each on 4 vCPUs (Intel Xeon).", "PBEsol+U search for the lowest filling of the orbitals (15 atoms, 9 k-points, spin-polarised, light settings): 6.0 min on 4 vCPUs (Intel Xeon).", "r²SCAN+rVV10 single point with independent-particle optics, 2 runs (15 atoms, 98 k-points, spin-polarised): 94 s (1 k-point for the optics, 60 empty bands) and 4.9 min (113 empty bands, k·p interpolation between the k-points) on 16 vCPUs (Intel Xeon).", "Together these used 4.6 vCPU-hours."]}}